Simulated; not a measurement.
{"formula": "Ba3In2O5F2", "space_group": "I4/mmm", "property": "surface energy and band edges", "of": {"face": "(1 0 0)", "termination": "Ba3In2O5F2, with Ba3In2O5F2 at 2.10 Å beneath it as cut"}, "method": {"name": "r²SCAN on a slab, with HSE06 for the band edges that are marked so", "program": "dft", "known_error": "In our tests on ten faces, ionisation energies were on average 0.4 eV off in HSE06 and 0.8 in r²SCAN, and up to 1.1 and 1.7 too low (MgO), and seven faces' affinities 0.3 and 0.4 eV off on average, and up to 0.9 and 1.2; the surface energy is untested."}, "notes": ["The band edges are the crystal's own, and leave out the face's states in the gap.", "The cut breaks 12.6 Ba–O (2.67 to 3.16 Å), 8.4 Ba–F (3.03 Å) and 4.2 In–O (2.12 Å) bonds per nm², for the two new faces together.", "The slab is bare and stoichiometric. A learned potential (PET-OMat) chose its cut and starting positions, from which r²SCAN relaxed it, with its middle held. A reconstruction may have been missed.", "The remaining notes are on the crystal's structure and ground state.", "The gap of an oxide of Zn, Cd, In or tetravalent Sn in r²SCAN is often half the real one."], "values": {"surface_energy_J_per_m2": 0.86, "ionisation_energy_eV": 3.89, "electron_affinity_eV": 1.47, "ionisation_energy_hse06_eV": 4.38, "electron_affinity_hse06_eV": 1.16, "gap_at_face_eV": 1.39, "empty_surface_states_below_conduction_bottom_eV": 1.03, "tensile_surface_stress_averaged_over_directions_N_per_m": 1.2, "outer_atoms_move_out_from_slab_middle_A": {"O": {"least": -0.32, "greatest": 0.09}, "Ba": {"least": -0.34, "greatest": -0.04}, "F": -0.57, "In": -0.05}}, "structure": {"cell": {"a": 4.2, "c": 22.729}, "sites": [["Ba", "2a", 0, 0, 0], ["Ba", "4e", 0, 0, 0.1765], ["In", "4e", 0, 0, 0.4082], ["O", "2b", 0, 0, 0.5], ["O", "8g", 0, 0.5, 0.1039], ["F", "4e", 0, 0, 0.296]], "relaxed_in": "r²SCAN", "starting_structure": "a calculated one from the Materials Project", "slab": {"atoms": 96, "thickness_A": 16.8, "surface_cell": {"a": 4.2, "b": 22.73, "gamma": 90.0}}}, "ground_state": {"method": "r²SCAN", "program": "dft", "energy_above_hull_meV_per_atom": 10, "magnetic_order": "none"}, "run_times": {"this_property": ["The learned potential PET-OMat, first guess at the structure, which DFT may not use (12 atoms): 7 s on 4 vCPUs (Intel Xeon).", "The learned potential PET-OMat, screening and relaxations of candidate slabs, 3 runs (at most 128 atoms): from 65 s (1 face) to 4.3 min (13 faces) on 16 vCPUs (Intel Xeon), summing to 7.4 min.", "r²SCAN relaxation in a fixed cell (12 atoms, 16 k-points, cell with vacuum, 5 steps): 13 s on 4 vCPUs (AMD EPYC).", "r²SCAN relaxation in a fixed cell, 5 runs (cell with vacuum): from 7 s (24 atoms, 16 k-points, 2 steps) to 4.3 min (144 atoms, 6 k-points, 8 steps) on 16 vCPUs (AMD EPYC), summing to 7.3 min.", "r²SCAN single point, 6 runs: from 8 s (12 atoms, 25 k-points, cell with vacuum) to 77 s (60 atoms, 3 k-points, cell with vacuum) on 4 vCPUs, summing to 2.4 min.", "r²SCAN single point, 6 runs: from 15 s (24 atoms, 88 k-points) to 2.6 min (144 atoms, 8 k-points, cell with vacuum) on 16 vCPUs (AMD EPYC), summing to 5.6 min.", "r²SCAN single point with band energies, 3 runs (cell with vacuum): from 15 s (24 atoms, 25 k-points, bands at 23 k-points) to 4.0 min (144 atoms, 8 k-points, bands at 17 k-points) on 16 vCPUs (AMD EPYC), summing to 5.6 min.", "r²SCAN single point with band energies (12 atoms, 49 k-points, bands at 1 k-point): 11 s on 4 vCPUs (Intel Xeon).", "HSE06 single point with band energies (12 atoms, 49 k-points, bands at 2 k-points): 32 s on 16 vCPUs (AMD EPYC).", "HSE06 single point, 2 runs (cell with vacuum): 25 s (12 atoms, 9 k-points) and 15 min (60 atoms, 3 k-points) on 16 vCPUs (AMD EPYC).", "HSE06 single point (96 atoms, 4 k-points, cell with vacuum): 2.9 h on 32 vCPUs (Intel Xeon).", "Together these used 105 vCPU-hours.", "These runs were for 3 cuts of its faces together."]}}